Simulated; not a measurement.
{"formula": "GeF4", "space_group": "I-43m", "property": "band gap", "method": {"name": "HSE06, without phonons or spin–orbit coupling, but for the values that name the coupling", "program": "dft", "known_error": "In our tests on crystals of molecules or rare-gas atoms, HSE06's gap was 2 to 4.6 eV narrower than our G₀W₀'s and 3.8 narrower than one measured band gap, though 0.3 above one edge of absorption."}, "notes": ["The remaining notes are on the crystal's structure and ground state.", "A real form can lie above another if it is made at high pressure or temperature. DFT can also misrank two forms, as r²SCAN puts rutile above anatase, and hcp Co above bcc."], "structure": {"cell": {"a": 5.271}, "sites": [["Ge", "2a", 0, 0, 0], ["F", "8c", 0.1852, 0.1852, 0.1852]], "relaxed_in": "r²SCAN+rVV10", "starting_structure": "a measured one from the Crystallography Open Database"}, "values": {"band_gap_eV": 7.94, "gap_type": "indirect", "valence_top_at": "H", "conduction_bottom_at": "Γ", "least_direct_gap_eV": 8.26, "least_direct_gap_at": "Γ", "band_gap_with_spin_orbit_eV": 7.93}, "ground_state": {"method": "r²SCAN+rVV10", "program": "dft", "energy_above_hull_meV_per_atom": 25, "band_gap_eV": 6.32, "magnetic_order": "none"}, "notes_on_the_results": {"notes": ["The gap with spin–orbit coupling is HSE06's, less the 0.01 eV that the coupling takes from the gap in r²SCAN on this structure.", "The remaining notes are on the crystal's structure and ground state.", "Its volume ends 11% smaller than in the measured structure from which it began. The calculation leaves out thermal and zero-point expansion.", "The crystal lies 25 meV per atom above another structure of this formula, one from our own calculations in space group Cmce, whose strongest bonds, judged by their lengths, form layers."]}, "run_times": {"this_property": ["HSE06 single point (5 atoms, 4×4×4 k-mesh): 4 s on 16 vCPUs (AMD EPYC).", "r²SCAN single point, 2 runs (5 atoms): 3 s (5×5×5 k-mesh) and 4 s (8×8×8 k-mesh) on 4 vCPUs (AMD EPYC).", "r²SCAN single point with band energies, 3 runs (5 atoms, 5×5×5 k-mesh): from 2 s (bands at 11 k-points) to 8 s (bands at 47 k-points) on 4 vCPUs (Intel Xeon), summing to 13 s.", "r²SCAN+SOC single point with band energies (5 atoms, 5×5×5 k-mesh, with a search for the band edges over many further k-points): 6 s on 4 vCPUs (AMD EPYC).", "Together these used 2.8 vCPU-minutes.", "Of these, the runs added for a study of the band edges with spin–orbit coupling (methods run: r²SCAN, r²SCAN+SOC) used 1.7 vCPU-minutes.", "A calculation may also rest on runs that weren't added for it."]}}